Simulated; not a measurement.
{"material": "HfO2 with Y on 6.25% of the cation sites and Mo on 3.12% of the cation sites, stress-free", "series": ["Fluorite oxides with 2 Y on cation sites and 1 Mo on cation sites, in a cell of 32 formula units, stress-free: the host changes", "HfO2 with 2 X on cation sites and 1 Mo on cation sites, in a cell of 32 formula units, stress-free: the element X changes", "HfO2 with 2n Y on cation sites and n Mo on cation sites, in a cell of 32 formula units, stress-free: the number n changes"], "method": "Plane-wave PAW DFT in our DFT code, with static nuclei, in a neutral periodic cell of 32 formula units, Hf29Y2MoO64. Structures were searched with the learned potential PET-MAD, which also proposed the steps, and relaxed on r²SCAN+rVV10's forces at the k-point (¼, ¼, ¼). Values in r²SCAN, PBEsol and LDA are each relaxed again in that functional, on its own lattice, and HSE06's are single points on the r²SCAN+rVV10 structures. Energies, gaps and charges are taken on four k-points that include Γ, after a search for lower electronic states, which also tries spin in the main method, and in the others if the gap is narrow. A gap is between the last filled and the first empty level there, a defect's included. The smooth cutoff is centred at 570 eV, or 510 eV in HSE06. The cell's edges are free and its angles held. The polar phase's long axis is a, its polar and spacer layers alternate along b, and its polar axis is c. Space groups are those of the pure oxides. The starting state was tested for a plateau by relaxing its atoms further, towards 0.001 eV/Å, and then its cell if they moved, and any fall of over 0.5 meV per formula unit was kept. The reversed states and any minimum on a route weren't tested so. The cations are in one fixed quasi-random arrangement. Coordinations are Hoppe's effective ones, with their weighted bond lengths. The dopants' and vacancies' sites aren't searched again in the reversed state, so it can differ in energy. Uniform reversal is a climbing elastic band on which the rows of anions along c are held in step, as is the ions' net shift along a and b. The atoms are otherwise free. A barrier is its top over the starting state. That top wasn't tested for a second unstable direction, so a lower way may lie beside it. The polarisation is half the charge that a reversal moves along c, by Berry phases. Those phases, and the images' and the reversed state's energies, are at (¼, ¼, ¼). The steepest slope is the field along c at which the band's own path would run downhill throughout. Nothing is relaxed in a field, so it only estimates the intrinsic coercive field. Real films switch by nuclei and moving walls, at lower fields. The free path holds no atoms, and its barrier depends on the cell's size. It was searched with PET-MAD, on which its way between the saddles rests. The other methods have only the saddle that is highest in the main one.", "known_errors": ["The checks against measurements give mean differences, for r²SCAN+rVV10 unless another method is named. Our marks were set beforehand. A value's is in brackets, and changes between compositions or stresses have to be within 50% of their size, with 80% going the right way.", "The polarisation by the tetragonal route, against spontaneous ones inferred from Y-doped HfO2 films: 12% off on 3 values (mark 20%). This met our marks.", "That polarisation, against √3 times the remanent one of (111) HfO2 films with Ce, Y or Zr: 2.1 times as large on 5 values (mark 20%); the changes are 46% off; 2 of 2 go the right way. This missed our marks. A remanent value counts only the part of a film that is polar and switches.", "The steepest slope of a uniform reversal's energy against its polarisation, on the route where it's least, against the coercive fields along c of (111) HfO2 films with Ce, Y or Zr: 7.7 times as large on 5 values (mark 50%). This missed our marks. Films switch by nuclei and moving walls.", "Barriers have no measured values. Other dopants weren't checked, nor the effects of vacancies or strain.", "VASP's r²SCAN+rVV10 differs by 4% on 22 barriers (of 74 meV per formula unit on average).", "In undoped crystals, on 24 barriers (of 106 meV per formula unit on average), the differences from the RPA are 5% for r²SCAN+rVV10, 7% for r²SCAN, 5% for PBEsol, 9% for LDA and 12% for HSE06.", "The free path is searched twice, the second time harder, and the lower sound one is kept. ", "Our DFT code warns that the Berry phases' mesh is coarse, but 2×2×4 k-points changed 15 polarisations by 0.3% at most.", "Another quasi-random arrangement of the dopants changed 48 uniform barriers by 11% on average, and 37 meV per formula unit at most."], "starting_state": {"r²SCAN+rVV10": {"a_b_c_A": [5.245, 5.034, 5.059], "volume_per_cation_site_A3": 33.39, "by_element": {"Y": {"coordination": 6.7, "bond_A": 2.257, "bader_charge_e": 2.25}, "Hf": {"coordination": 6.7, "bond_A": 2.131, "bader_charge_e": 2.73}, "Mo": {"coordination": 6.0, "bond_A": 1.958, "bader_charge_e": 2.85}, "O": {"coordination": 3.3, "bond_A": 2.125, "bader_charge_e": -1.35}}, "mean_anion_shifts_from_fluorite_A": {"tetragonal_along_a": 0.353, "polar_along_c": 0.283, "antipolar_along_c": 0.281}}, "gap_eV": {"r²SCAN+rVV10": 2.11, "HSE06": 3.11}}, "uniform_reversal": {"by the tetragonal structure": {"motion": "The threefold oxygens go back through their fluorite sites, and the same layers end polar.", "barrier_meV_per_formula_unit": {"r²SCAN+rVV10": 59.5, "r²SCAN": 58.6, "HSE06": 50.2}, "polarisation_uC_per_cm2": {"r²SCAN+rVV10": 53.2, "r²SCAN": 50.8, "PBEsol": 53.4, "LDA": 56.1}, "steepest_slope_as_a_field_there_and_back_MV_per_cm": {"r²SCAN+rVV10": [15.3, 13.8], "r²SCAN": [15.9, 12.4]}, "reversed_state's_energy_meV_per_formula_unit": {"r²SCAN+rVV10": -6.7, "r²SCAN": -6.7, "PBEsol": -6.2, "LDA": -6.2}, "no_field": "In PBEsol and LDA the band takes another way, or is too irregular for one.", "r²SCAN+rVV10": {"tetragonal_minimum": "yes", "anions'_mean_travel_against_the_cations_A": 0.567, "effective_charge_of_an_anion_over_that_travel_e": -1.95, "images": {"charge_switched_uC_per_cm2": [0.0, 7.5, 14.7, 22.2, 30.0, 40.6, 51.4, 62.6, 71.4, 82.0, 90.7, 98.6, 106.3], "energy_meV_per_formula_unit": [0.0, 9.4, 30.8, 51.7, 59.4, 50.6, 41.6, 48.7, 54.4, 45.6, 23.9, 2.5, -6.7], "largest_force_left_eV_per_A": 0.06}}, "top": {"r²SCAN+rVV10": {"a_b_c_A": [5.224, 5.072, 5.071], "volume_per_cation_site_A3": 33.59, "by_element": {"Y": {"coordination": 7.2, "bond_A": 2.287, "bader_charge_e": 2.26}, "Hf": {"coordination": 6.3, "bond_A": 2.123, "bader_charge_e": 2.73}, "Mo": {"coordination": 4.2, "bond_A": 1.828, "bader_charge_e": 2.83}, "O": {"coordination": 3.1, "bond_A": 2.112, "bader_charge_e": -1.35}}, "mean_anion_shifts_from_fluorite_A": {"tetragonal_along_a": 0.298, "polar_along_c": 0.116, "antipolar_along_c": 0.083}}, "gap_eV": {"r²SCAN+rVV10": 2.48, "HSE06": 3.49}}}, "with the layers changing roles": {"motion": "The spacer layers turn polar as the polar ones turn into spacers. Halfway is the Pbcn structure, or the tetragonal one where the antipolar shift vanishes.", "barrier_meV_per_formula_unit": {"r²SCAN+rVV10": 82.9, "r²SCAN": 55.6, "PBEsol": 80.1, "LDA": 125.9, "HSE06": 41.1}, "HSE06_along_the_band": {"about": "The r²SCAN+rVV10 top is image 8, where the start is 0. HSE06 was run on each inner image whose r²SCAN+rVV10 energy over the start is positive and exceeds 80% of HSE06's at that top, and its highest counts as its top. Its own path wasn't relaxed.", "energy_by_image_meV_per_formula_unit": {"2": 21.7, "3": 35.3, "4": 30.9, "5": 11.9, "6": -4.1, "7": 14.1, "8": 36.8, "9": 41.1, "10": 28.3}}, "another_way": "In r²SCAN+rVV10 this band keeps an antipolar shift halfway, as the Pbcn structure does. A second band to the same state, begun by the tetragonal structure, has a barrier of 62.2 meV per formula unit. So this route's other values aren't for the lowest way to that state.", "polarisation_uC_per_cm2": {"r²SCAN+rVV10": 53.5, "r²SCAN": 51.2, "PBEsol": 53.7, "LDA": 56.4}, "steepest_slope_as_a_field_there_and_back_MV_per_cm": {"r²SCAN+rVV10": [14.2, 14.3], "r²SCAN": [16.4, 14.0], "PBEsol": [13.6, 13.9], "LDA": [18.3, 18.8]}, "reversed_state's_energy_meV_per_formula_unit": {"r²SCAN+rVV10": 1.6, "r²SCAN": 2.0, "PBEsol": 1.5, "LDA": 1.1}, "antipolar_shift_near_halfway_A": {"r²SCAN+rVV10": 0.39, "r²SCAN": 0.4, "PBEsol": 0.4, "LDA": 0.39}, "r²SCAN+rVV10": {"anions'_mean_travel_against_the_cations_A": 0.57, "effective_charge_of_an_anion_over_that_travel_e": -1.96, "images": {"charge_switched_uC_per_cm2": [0.0, 10.0, 21.2, 32.0, 41.4, 48.7, 53.3, 58.0, 66.2, 74.9, 85.1, 96.7, 107.0], "energy_meV_per_formula_unit": [0.0, 13.2, 44.0, 71.1, 80.2, 73.6, 66.3, 74.6, 82.9, 74.7, 49.2, 15.9, 1.6], "largest_force_left_eV_per_A": 0.05}}, "top": {"r²SCAN+rVV10": {"a_b_c_A": [5.528, 5.01, 5.13], "volume_per_cation_site_A3": 35.53, "by_element": {"Y": {"coordination": 6.2, "bond_A": 2.244, "bader_charge_e": 2.26}, "Hf": {"coordination": 5.8, "bond_A": 2.084, "bader_charge_e": 2.73}, "Mo": {"coordination": 5.2, "bond_A": 1.894, "bader_charge_e": 2.9}, "O": {"coordination": 2.8, "bond_A": 2.079, "bader_charge_e": -1.35}}, "mean_anion_shifts_from_fluorite_A": {"tetragonal_along_a": 0.484, "polar_along_c": -0.08, "antipolar_along_c": 0.314}}, "gap_eV": {"r²SCAN+rVV10": 2.61, "HSE06": 3.62}}}, "across the cation planes": {"motion": "The threefold oxygens go on through a plane of cations, by the Pbcm structure. That moves charge the opposite way to the other two routes.", "barrier_meV_per_formula_unit": {"r²SCAN+rVV10": 159.5, "r²SCAN": 172.8, "PBEsol": 160.5, "LDA": 157.2, "HSE06": 189.6}, "polarisation_uC_per_cm2": {"r²SCAN+rVV10": 67.9, "r²SCAN": 69.5, "PBEsol": 67.8, "LDA": 67.3}, "steepest_slope_as_a_field_there_and_back_MV_per_cm": {"r²SCAN+rVV10": [17.6, 17.6], "r²SCAN": [18.8, 18.7], "PBEsol": [18.5, 18.6], "LDA": [18.9, 19.0]}, "reversed_state's_energy_meV_per_formula_unit": {"r²SCAN+rVV10": 1.7, "r²SCAN": 2.1, "PBEsol": 1.5, "LDA": 1.2}, "r²SCAN+rVV10": {"anions'_mean_travel_against_the_cations_A": 0.695, "effective_charge_of_an_anion_over_that_travel_e": -2.04, "images": {"charge_switched_uC_per_cm2": [0.0, 8.1, 19.0, 33.1, 49.5, 67.7, 86.1, 102.5, 116.5, 127.5, 135.7], "energy_meV_per_formula_unit": [0.0, 9.9, 43.2, 94.3, 140.9, 159.4, 141.3, 96.4, 46.0, 12.0, 1.7], "largest_force_left_eV_per_A": 0.07}}, "top": {"r²SCAN+rVV10": {"a_b_c_A": [5.268, 4.983, 4.967], "volume_per_cation_site_A3": 32.59, "by_element": {"Y": {"coordination": 6.7, "bond_A": 2.27, "bader_charge_e": 2.24}, "Hf": {"coordination": 6.2, "bond_A": 2.117, "bader_charge_e": 2.72}, "Mo": {"coordination": 5.6, "bond_A": 1.918, "bader_charge_e": 2.84}, "O": {"coordination": 3.0, "bond_A": 2.101, "bader_charge_e": -1.35}}, "mean_anion_shifts_from_fluorite_A": {"tetragonal_along_a": 0.368, "polar_along_c": 0.618, "antipolar_along_c": 0.618}}, "gap_eV": {"r²SCAN+rVV10": 2.19, "HSE06": 3.12}}}}, "easiest_uniform_route": {"r²SCAN+rVV10": "by the tetragonal structure", "r²SCAN": "with the layers changing roles", "HSE06": "with the layers changing roles", "note": "r²SCAN+rVV10 counts the second band with the layers changing roles. The other methods have only the first bands."}, "lowest_free_path_found": {"search": "PET-MAD relaxed 14 paths, towards 3 reversed states. The one that was kept, by its r²SCAN+rVV10 top, began as the route by the tetragonal structure, taken as a moving front. It has 2 high summits in PET-MAD, of which r²SCAN+rVV10 refined 1. No path began from the second, lower band with the layers changing roles, which might have led to a lower one.", "barrier_meV_per_formula_unit": {"r²SCAN+rVV10": 49.8, "r²SCAN": 46.2, "PBEsol": 46.9, "LDA": 48.8, "HSE06": 38.9}, "r²SCAN+rVV10": {"barrier_eV_per_cell": 1.59, "barrier_over_the_lowest_uniform_one": 0.84, "rows_of_oxygen_at_the_top": {"under a fifth of the way": 0, "on their way": 8, "over four fifths of the way": 0}}, "top": {"r²SCAN+rVV10": {"a_b_c_A": [5.229, 5.067, 5.076], "volume_per_cation_site_A3": 33.62, "by_element": {"Y": {"coordination": 7.4, "bond_A": 2.3, "bader_charge_e": 2.26}, "Hf": {"coordination": 6.4, "bond_A": 2.124, "bader_charge_e": 2.74}, "Mo": {"coordination": 4.8, "bond_A": 1.856, "bader_charge_e": 2.86}, "O": {"coordination": 3.1, "bond_A": 2.116, "bader_charge_e": -1.35}}, "mean_anion_shifts_from_fluorite_A": {"tetragonal_along_a": 0.298, "polar_along_c": -0.075, "antipolar_along_c": -0.082}}, "gap_eV": {"r²SCAN+rVV10": 2.67, "HSE06": 3.68}}}, "changes": {"from": "HfO2, stress-free", "the barrier to uniform reversal by the tetragonal structure, in meV per formula unit": {"r²SCAN+rVV10": -26.1, "r²SCAN": -26.0, "HSE06": -30.0, "methods_agree_on_the_sign": "yes among these, but there is no value in PBEsol and LDA"}, "the barrier to uniform reversal with the layers changing roles, in meV per formula unit": {"r²SCAN+rVV10": -9.9, "r²SCAN": -9.9, "PBEsol": -10.2, "LDA": -8.7, "HSE06": -10.9, "methods_agree_on_the_sign": "yes"}, "the barrier to uniform reversal across the cation planes, in meV per formula unit": {"r²SCAN+rVV10": -8.2, "r²SCAN": -9.2, "PBEsol": -10.0, "LDA": -9.0, "HSE06": -10.5, "methods_agree_on_the_sign": "yes"}, "the barrier on the lowest free path found, in meV per formula unit": {"r²SCAN+rVV10": -11.1, "r²SCAN": -19.2, "PBEsol": -13.1, "LDA": -10.9, "methods_agree_on_the_sign": "yes", "note": "The two paths lead to different reversed states, by different routes, which the methods can rank differently."}, "the polarisation that reverses by the tetragonal structure, in μC/cm²": {"r²SCAN+rVV10": -0.7, "r²SCAN": -1.4, "PBEsol": -1.0, "LDA": -0.8, "methods_agree_on_the_sign": "yes"}, "the polarisation that reverses across the cation planes, in μC/cm²": {"r²SCAN+rVV10": -0.3, "r²SCAN": 0.2, "PBEsol": 0.1, "LDA": -0.1, "methods_agree_on_the_sign": "too close to tell"}}, "r²SCAN+rVV10_structure_at_the_top_by_the_tetragonal_structure": {"cell_A": [[10.449, 0.0, 0.0], [0.0, 10.144, 0.0], [0.0, 0.0, 10.142]], "fractional_positions": {"Y": "0.0056 0.9996 0.0125; 0.5056 0.4935 0.5116", "Hf": "0.0052 0.0021 0.5126; 0.9880 0.2485 0.2593; 0.9986 0.2493 0.7587; 0.0013 0.5015 0.0106; 0.9961 0.5044 0.5211; 0.9935 0.7467 0.2663; 0.9983 0.7455 0.7686; 0.2371 0.0060 0.2593; 0.2417 0.0028 0.7599; 0.2569 0.2437 0.0009; 0.2604 0.2380 0.5089; 0.2494 0.4997 0.7588; 0.2652 0.7537 0.0157; 0.2492 0.7473 0.5172; 0.5063 0.0074 0.0129; 0.5060 0.9950 0.5082; 0.5060 0.2453 0.2659; 0.4943 0.2434 0.7591; 0.5107 0.5116 0.0071; 0.5042 0.7543 0.2580; 0.4877 0.7461 0.7555; 0.7468 0.0056 0.2587; 0.7466 0.0012 0.7605; 0.7589 0.2463 0.0063; 0.7619 0.2469 0.5152; 0.7397 0.5060 0.2599; 0.7417 0.5071 0.7621; 0.7577 0.7546 0.0065; 0.7539 0.7484 0.5110", "Mo": "0.2372 0.4970 0.2642", "O": "0.1463 0.1380 0.1387; 0.1041 0.1405 0.3884; 0.1468 0.1225 0.6326; 0.1164 0.1434 0.8816; 0.0817 0.3916 0.1583; 0.1629 0.3951 0.3918; 0.0995 0.3765 0.6399; 0.1605 0.3943 0.9035; 0.1611 0.6229 0.1603; 0.0952 0.6402 0.4063; 0.1411 0.6270 0.6520; 0.1020 0.6439 0.9119; 0.1059 0.8696 0.1614; 0.1633 0.8966 0.4139; 0.0894 0.8806 0.6555; 0.1658 0.8865 0.9028; 0.3966 0.1435 0.1317; 0.3560 0.0963 0.3902; 0.3965 0.1188 0.6327; 0.3582 0.1112 0.8855; 0.3216 0.3907 0.1559; 0.4004 0.3411 0.4007; 0.3443 0.3598 0.6555; 0.4134 0.3584 0.9114; 0.4068 0.6386 0.1288; 0.3339 0.6006 0.3744; 0.3846 0.6229 0.6346; 0.3532 0.6149 0.8870; 0.3521 0.8844 0.1545; 0.4134 0.8361 0.4184; 0.3377 0.8641 0.6588; 0.4156 0.8562 0.9121; 0.6462 0.1358 0.1374; 0.6054 0.1223 0.3858; 0.6476 0.1283 0.6357; 0.6050 0.1411 0.8903; 0.5734 0.4005 0.1650; 0.6626 0.3725 0.3983; 0.6017 0.3805 0.6701; 0.6676 0.4015 0.9207; 0.6534 0.6341 0.1297; 0.6048 0.6303 0.3761; 0.6447 0.6343 0.6373; 0.6051 0.6409 0.8823; 0.5978 0.8923 0.1546; 0.6580 0.8836 0.4016; 0.5883 0.8865 0.6584; 0.6599 0.8998 0.9111; 0.8875 0.1225 0.1442; 0.8542 0.1144 0.3930; 0.9003 0.1252 0.6374; 0.8550 0.1220 0.8817; 0.8329 0.3641 0.1546; 0.9156 0.3600 0.4086; 0.8482 0.3742 0.6511; 0.9140 0.3596 0.9043; 0.9033 0.6151 0.1482; 0.8486 0.6115 0.3980; 0.8932 0.6236 0.6475; 0.8542 0.6123 0.8972; 0.8464 0.8638 0.1525; 0.9095 0.8626 0.4020; 0.8407 0.8737 0.6424; 0.8979 0.8605 0.8909"}}, "notes_on_the_results": {"doubts": ["In PBEsol the band by the tetragonal structure settled on another way than in r²SCAN+rVV10, so its top (65.4 meV per formula unit) isn't counted as this route's barrier.", "In LDA the band by the tetragonal structure settled on another way than in r²SCAN+rVV10, so its top (63.6 meV per formula unit) isn't counted as this route's barrier."]}, "run_times": ["tighter r²SCAN+rVV10 relaxations of the phases in our DFT code, 15 runs (96 atoms): 73 to 105 s each on 8 vCPUs (AMD EPYC 9755).", "one route's r²SCAN+rVV10 relaxations and elastic bands in our DFT code, with starts and steps from PET-MAD, 4 runs (96 atoms): 974 to 1,274 s each on 8 vCPUs (AMD EPYC 9755).", "a search for paths with PET-MAD, and its r²SCAN+rVV10 saddles in our DFT code, 2 runs (96 atoms): 1,212 to 1,416 s each on 16 vCPUs (AMD EPYC 9755, Intel Xeon 6975P-C).", "r²SCAN+rVV10 single points in our DFT code, with a search for lower electronic states and Bader charges (96 atoms): 2,075 s on 8 vCPUs (AMD EPYC 9755).", "the phases, bands and saddle relaxed again in r²SCAN, in our DFT code, with steps from PET-MAD (96 atoms): 3,025 s on 8 vCPUs (AMD EPYC 9755).", "tighter r²SCAN relaxations of the phases in our DFT code (96 atoms): 358 s on 8 vCPUs (AMD EPYC 9755).", "r²SCAN single points in our DFT code, with a search for lower electronic states (96 atoms): 931 s on 8 vCPUs (AMD EPYC 9755).", "the phases, bands and saddle relaxed again in PBEsol, in our DFT code, with steps from PET-MAD (96 atoms): 2,164 s on 8 vCPUs (AMD EPYC 9755).", "tighter PBEsol relaxations of the phases in our DFT code (96 atoms): 290 s on 8 vCPUs (AMD EPYC 9755).", "PBEsol single points in our DFT code, with a search for lower electronic states (96 atoms): 373 s on 8 vCPUs (AMD EPYC 9755).", "the phases, bands and saddle relaxed again in LDA, in our DFT code, with steps from PET-MAD (96 atoms): 2,441 s on 8 vCPUs (AMD EPYC 9755).", "tighter LDA relaxations of the phases in our DFT code (96 atoms): 302 s on 8 vCPUs (AMD EPYC 9755).", "LDA single points in our DFT code, with a search for lower electronic states (96 atoms): 238 s on 8 vCPUs (AMD EPYC 9755).", "HSE06 single points in our DFT code, with a search for lower electronic states, 2 runs (96 atoms): 81 to 87 s each on one H100.", "r²SCAN+rVV10 single points in our DFT code, with a search for lower electronic states and Berry phases (96 atoms): 3,358 s on 8 vCPUs (AMD EPYC 9755).", "r²SCAN single points in our DFT code, with a search for lower electronic states and Berry phases (96 atoms): 2,803 s on 8 vCPUs (AMD EPYC 9755).", "PBEsol single points in our DFT code, with a search for lower electronic states and Berry phases (96 atoms): 793 s on 8 vCPUs (AMD EPYC 9755).", "LDA single points in our DFT code, with a search for lower electronic states and Berry phases (96 atoms): 908 s on 8 vCPUs (AMD EPYC 9755).", "r²SCAN+rVV10 single points in our DFT code, with a search for lower electronic states, 3 runs (96 atoms): 282 to 435 s each on 8 vCPUs (AMD EPYC 9755)."]}